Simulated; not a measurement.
{"formula": "CaCu5Ga7", "space_group": "Imm2", "property": "relaxed structure and formation energy", "method": {"name": "r²SCAN", "program": "dft", "known_error": "On alloys and other crystals with few anions or none in our tests, it missed measured formation enthalpies by 0.05 eV per atom and volumes by 1.5% on average. Its competing phases and elements may have used any of our builds. Put on one zero, their energies agreed within 0.13 meV per atom in nine of ten, but about one magnetic run in fifty ended in another state."}, "notes": ["A learned potential took the relaxation's first steps, and DFT finished it. No distortion of lower symmetry was looked for, except any that an order of spins or orbitals brings, so the crystal may be unstable against one.", "The hull is built from a list of measured and predicted phases of these elements, in the same method. Most of those were relaxed by a learned potential and then loosely by DFT, which in a few left the potential's cell as it was.", "In our tests the cohesive energies of 22 transition metals missed by 0.4 eV per atom on average, and a compound carries its elements' errors in proportion.", "The states at the Fermi level are averaged over about 0.1 eV.", "A label such as Cu1 counts that element's sites, in the structure's order.", "The formation energy is relative to fcc Ca, fcc Cu and α-Ga.", "Our list of phases has no other structure of this formula, so none was compared."], "values": {"formation_energy_eV_per_atom": -0.221, "energy_above_hull_meV_per_atom": 19, "cohesive_energy_eV_per_atom": 3.41, "band_gap_eV": 0.0, "states_at_fermi_level_per_eV_per_atom": 0.27, "unenhanced_sommerfeld_coefficient_mJ_per_K2_per_mol_of_atoms": 0.63, "density_g_per_cm3": 7.29, "volume_Å3_per_atom": 14.83, "magnetic_order": "none", "dimensions_of_bonding": 3, "is_polar": true, "nearest_neighbours_Å": {"Cu–Ga": 2.49, "Cu–Cu": 2.55, "Ga–Ga": 2.59, "Ca–Ga": 2.96}, "neighbours": {"Ca": "10 Ga at 2.96 to 3.26 Å and 10 Cu (2 at 3.24, 4 at 3.31 and 4 at 3.32 Å)", "Cu1": "4 Cu at 2.56 Å, 6 Ga (2 at 2.60, 2 at 2.61 and 2 at 2.76 Å) and 2 Ca at 3.24 Å [distorted icosahedron]", "Cu2": "7 Ga at 2.49 to 2.70 Å, 3 Cu (1 at 2.55, 1 at 2.56 and 1 at 2.60 Å) and 2 Ca at 3.31 and 3.32 Å [icosahedron]", "Ga1": "9 Ga (5 at 2.59 to 2.84 and 4 at 3.21 Å), 4 Cu at 2.68 Å and 1 Ca at 3.02 Å", "Ga2": "7 Ga (1 at 2.59, 2 at 2.92 and 4 at 3.16 Å), 6 Cu (4 at 2.66 and 2 at 2.76 Å) and 1 Ca at 2.96 Å", "Ga3": "4 Cu at 2.52 Å, 6 Ga (2 at 2.72, 2 at 2.74 and 2 at 2.78 Å) and 2 Ca at 3.26 Å [distorted icosahedron]", "Ga4": "5 Cu (2 at 2.49, 2 at 2.57 and 1 at 2.61 Å), 5 Ga at 2.72 to 2.92 Å and 2 Ca at 3.14 Å", "Ga5": "5 Cu (2 at 2.57, 1 at 2.60 and 2 at 2.70 Å), 8 Ga at 2.69 to 3.21 Å and 1 Ca at 3.02 Å"}, "lowest_mixture_of_other_formulas": [{"formula": "Cu10Ga7", "space_group": "C2/m", "share_of_atoms": 0.578, "formation_energy_eV_per_atom": -0.121, "structure_is_by_analogy": true}, {"formula": "Ca2CuGa7", "space_group": "P4mm", "share_of_atoms": 0.322, "formation_energy_eV_per_atom": -0.433, "structure_is_by_analogy": true}, {"formula": "CaCuGa6", "space_group": "P4/mmm", "share_of_atoms": 0.1, "formation_energy_eV_per_atom": -0.308, "structure_is_from": "Alexandria"}], "energy_above_that_mixture_meV_per_atom": 19}, "structure": {"cell": {"a": 5.156, "b": 8.723, "c": 8.571}, "sites": [["Ca", "2a", 0, 0, 0], ["Cu", "2b", 0, 0.5, 0.2705], ["Cu", "8e", 0.2474, 0.2512, 0.7493], ["Ga", "2a", 0, 0, 0.3527], ["Ga", "2a", 0, 0, 0.6546], ["Ga", "2b", 0, 0.5, 0.7322], ["Ga", "4d", 0, 0.2951, 0.4927], ["Ga", "4d", 0, 0.346, 0.0102]], "relaxed_in": "r²SCAN", "before_relaxation": {"source": "a calculated one from the Alexandria database", "space_group": "Imm2", "cell": {"a": 5.191, "b": 8.908, "c": 8.712}, "sites": [["Ca", "2a", 0, 0, 0], ["Cu", "2b", 0, 0.5, 0.2713], ["Cu", "8e", 0.2475, 0.2509, 0.7487], ["Ga", "2a", 0, 0, 0.353], ["Ga", "2a", 0, 0, 0.6548], ["Ga", "2b", 0, 0.5, 0.7305], ["Ga", "4d", 0, 0.2968, 0.4921], ["Ga", "4d", 0, 0.346, 0.0097]]}}, "notes_on_the_results": {"notes": ["The relaxed crystal is itself among the listed phases, one from Alexandria.", "No lower state came from starting with parallel spins."]}, "run_times": {"relaxation_and_ground_state": ["The learned potential PET-MAD, first guess at the structure, which DFT may not use (13 atoms): 9 s on 4 vCPUs (AMD EPYC).", "r²SCAN single point, 4 runs (13 atoms): from 19 s (160 k-points, light settings) to 34 s (160 k-points, spin-polarised, light settings) on 4 vCPUs (AMD EPYC), summing to 1.8 min.", "r²SCAN single point (13 atoms, 500 k-points): 24 s on 16 vCPUs (AMD EPYC).", "r²SCAN relaxation (13 atoms, 180 k-points, 4 steps): 14 s on 16 vCPUs (AMD EPYC).", "r²SCAN single point with band energies (13 atoms, 256 k-points, bands at 228 k-points): 30 s on 16 vCPUs (AMD EPYC).", "Together these used 26 vCPU-minutes."]}}